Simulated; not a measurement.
{"formula": "Cs3Sr2I2Cl5", "space_group": "I4/mmm", "property": "refractive index and optical absorption", "method": {"name": "r²SCAN with spin–orbit coupling, by independent particles, with the shift that would give HSE06's gap without the coupling, and without excitons, local fields or phonons", "program": "dft", "known_error": "In our tests it missed 15 measured gaps of compounds of Tl, Pb or Bi by 0.4 eV on average, mostly too low, and eight refractive indices were 4% too high."}, "notes": ["Each transition is smeared by 0.1 eV, which limits how well an onset is placed.", "The onsets rest on HSE06's gap, which is too narrow in such halides, and leave out excitons, which lower a real edge and so take back part of that error. In our tests on five, that gap lay from 1.5 eV under the measured edge of absorption to 0.3 above it.", "The remaining notes are on the crystal's structure and ground state.", "The gap of a halide in r²SCAN+rVV10 is typically 25 to 35% too narrow, by our tests.", "With spin–orbit coupling a gap in r²SCAN+rVV10 is usually too narrow, so it needn't be nearer the real one than the gap without."], "values": {"refractive_index_at_long_wavelengths": 1.68, "electronic_permittivity": 2.84, "refractive_index_at_589_nm": 1.71, "refractive_index_at_589_nm_by_polarisation": {"across c": 1.71, "along c": 1.73}, "birefringence_at_long_wavelengths": 0.018, "birefringence_at_589_nm": 0.02, "abbe_number": 34, "onset_of_direct_absorption_at_1_per_μm_eV": 5.14, "onset_above_band_gap_eV": 0.18, "onset_of_direct_absorption_at_10_per_μm_eV": 5.89, "direct_absorption_at_589_nm_per_μm": 0, "efficiency_of_an_ideal_solar_cell_0.5_μm_thick_by_direct_absorption_percent": 0.0}, "structure": {"cell": {"a": 5.622, "c": 30.171}, "sites": [["Cs", "2a", 0, 0, 0], ["Cs", "4e", 0, 0, 0.1737], ["Sr", "4e", 0, 0, 0.4065], ["I", "4e", 0, 0, 0.2996], ["Cl", "2b", 0, 0, 0.5], ["Cl", "8g", 0, 0.5, 0.0897]], "relaxed_in": "r²SCAN+rVV10", "starting_structure": "a calculated one from the Alexandria database"}, "ground_state": {"method": "r²SCAN+rVV10", "program": "dft", "energy_above_hull_meV_per_atom": 33, "magnetic_order": "none"}, "notes_on_the_results": {"notes": ["Every transition is moved up by 0.38 eV, which without the coupling would make the least direct gap 5.26 eV, as in HSE06. The coupling narrows r²SCAN's least direct gap by 0.30 eV, to 4.58 eV, which the shift makes 4.96 eV. It narrows r²SCAN's band gap by 0.30 eV, and the same change turns the 5.26 eV in HSE06 into 4.96 eV.", "Some polarisation reaches 1 per μm at 5.07 eV, and at 5.25 eV all of them do, a spread of 0.17 eV. By axis, it is first reached at 5.07 eV across c and 5.25 eV along c.", "Up to 12 eV, the mean ε₂, smoothed by 0.1 eV, has peaks of 2.3 at 6.4 eV, 4.6 at 8.2 eV and 2.9 at 10.4 eV.", "Without the coupling, by the same functional and shift, absorption would reach 1 per μm at 5.34 eV, which is 0.08 eV above its band gap of 5.26 eV; the spread between polarisations would be 0.27 eV; the index at 589 nm would be 1.71; the Abbe number would be 34.4; a film's efficiency would be 0.0%."]}, "run_times": {"this_property": ["r²SCAN single point, 2 runs (12 atoms): 7 s (25 k-points) and 14 s (100 k-points) on 4 vCPUs (Intel Xeon).", "r²SCAN single point with band energies, 2 runs (12 atoms, 25 k-points): 9 s (bands at 3 k-points) and 21 s (bands at 29 k-points) on 4 vCPUs (Intel Xeon).", "HSE06 single point with band energies (12 atoms, 25 k-points, bands at 4 k-points): 24 s on 16 vCPUs (Intel Xeon).", "r²SCAN+SOC single point with band energies (12 atoms, 25 k-points, with a search for the band edges over many further k-points): 15 s on 16 vCPUs (Intel Xeon).", "r²SCAN+SOC single point with independent-particle optics (12 atoms, 49 k-points, 3,136-point k-mesh for the optics, 296 bands): 20 min on 16 vCPUs (Intel Xeon).", "r²SCAN single point with independent-particle optics (12 atoms, 49 k-points, 3,136-point k-mesh for the optics, 148 bands): 82 s on 16 vCPUs (Intel Xeon).", "r²SCAN single point with independent-particle optics (12 atoms, 49 k-points, 148 bands, k·p interpolation between the k-points): 1.7 min on 4 vCPUs (Intel Xeon).", "Together these used 6.2 vCPU-hours."]}}